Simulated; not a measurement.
{"formula": "Ga2Al2GeO8", "space_group": "C2/m", "property": "Bader charges", "method": {"name": "r²SCAN, with Bader's analysis of the density", "program": "our DFT code", "known_error": "In our tests on over 100 crystals, our DFT code's and VASP's mean charges of an element differed by 0.01 e in the median, and by about 0.3 e at most, in perchlorates, where our DFT code's match a calculation with all the electrons."}, "notes": ["Sites are numbered by element in the order of the structure's list, and are given only where an element's atoms differ by 0.05 e or more.", "A Bader charge is not an oxidation state: in a salt it's usually smaller, and in an alloy it also counts how the atoms share the space.", "Our own script averages the atoms' charges, and gives any maximum of the density on a bond between two like atoms of a non-metal or metalloid to those atoms.", "The remaining notes are on the crystal's structure and ground state.", "The gap in r²SCAN is typically 20 to 30% too narrow, by our tests."], "structure": {"cell": {"a": 11.919, "b": 2.943, "c": 9.282, "beta": 125.06}, "sites": [["Ga", "4i", 0.4603, 0, 0.2836], ["Al", "4i", 0.2438, 0, 0.6362], ["Ge", "2a", 0, 0, 0], ["O", "4i", 0.1155, 0, 0.6905], ["O", "4i", 0.1596, 0, 0.2228], ["O", "4i", 0.3517, 0, 0.5364], ["O", "4i", 0.4339, 0, 0.0677]], "relaxed_in": "r²SCAN", "starting_structure": "a calculated one from the Open Quantum Materials Database"}, "values": {"mean_charges_e": {"Ga": 1.95, "Al": 2.59, "Ge": 2.56, "O": -1.46}, "charges_of_unlike_sites_e": {"O1": -1.41, "O2": -1.53, "O3": -1.58, "O4": -1.3}, "mean_basin_volumes_Å3": {"Ga": 8.4, "Al": 3.2, "Ge": 6.1, "O": 13.0}}, "ground_state": {"method": "r²SCAN", "program": "our DFT code", "energy_above_hull_meV_per_atom": 5, "magnetic_order": "none"}, "run_times": {"this_property": ["Our DFT code, r²SCAN single point with Bader charges (13 atoms, 300 k-points): 25 s on 4 vCPUs (AMD EPYC)."]}}